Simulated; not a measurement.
{"formula": "Cs3Ag2CaBr9", "space_group": "P-3m1", "property": "Bader charges", "method": {"name": "r²SCAN+rVV10, with Bader's analysis of the density", "program": "our DFT code", "known_error": "In our tests on over 100 crystals, our DFT code's and VASP's mean charges of an element differed by 0.01 e in the median, and by about 0.3 e at most, in perchlorates, where our DFT code's match a calculation with all the electrons."}, "notes": ["Sites are numbered by element in the order of the structure's list, and are given only where an element's atoms differ by 0.05 e or more.", "A Bader charge is not an oxidation state: in a salt it's usually smaller, and in an alloy it also counts how the atoms share the space.", "Our own script averages the atoms' charges, and gives any maximum of the density on a bond between two like atoms of a non-metal or metalloid to those atoms.", "Electrons between the atoms, as in an electride, count as an atom's unless the density has a maximum there."], "caution": "The crystal's structure or ground state is in some doubt; see the notes after the results.", "values": {"mean_charges_e": {"Cs": 0.86, "Ag": 0.68, "Ca": 1.53, "Br": -0.61}, "charges_of_unlike_sites_e": {"Br1": -0.47, "Br2": -0.68}, "mean_basin_volumes_Å3": {"Cs": 38.5, "Ag": 17.0, "Ca": 13.1, "Br": 36.5}}, "structure": {"cell": {"a": 7.722, "c": 9.514}, "sites": [["Cs", "1a", 0, 0, 0], ["Cs", "2d", "1/3", "2/3", 0.3352], ["Ag", "2d", "1/3", "2/3", 0.8437], ["Ca", "1b", 0, 0, 0.5], ["Br", "3e", 0.5, 0, 0], ["Br", "6i", 0.1702, 0.8298, 0.6748]], "relaxed_in": "r²SCAN+rVV10", "starting_structure": "a calculated one from the Alexandria database"}, "ground_state": {"method": "r²SCAN+rVV10", "program": "our DFT code", "energy_above_hull_meV_per_atom": 40, "magnetic_order": "none"}, "notes_on_the_results": {"notes": ["The remaining notes are on the crystal's structure and ground state.", "The ground state's Fermi level lies about 0.2 eV below a gap of about 3.2 eV, with 2 holes between them for every 15 atoms.", "By the formula's charges, there are holes on its Ag or its anions, which r²SCAN+rVV10 may spread too far. So the real crystal may have moments or a gap, as most other salts with such holes do in our calculations."]}, "run_times": {"this_property": ["Our DFT code, r²SCAN+rVV10 single point with Bader charges (15 atoms, 243 k-points): 20 s on 16 vCPUs (Intel Xeon)."]}}